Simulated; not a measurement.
{"subject": "Segregation of Ru in place of Al to the Σ5 (310)[001] symmetric tilt boundary of IrAl (CsCl type)", "series": ["Guests in place of Al at the Σ5 (310)[001] symmetric tilt boundary of IrAl (CsCl type), in which the guest changes", "Ru in place of Al at the grain boundaries of IrAl (CsCl type), in which the boundary changes"], "method": "Plane-wave PAW r²SCAN, at a cutoff of 570 eV, with no spin–orbit coupling, zero-point energy or entropy. The periodic cell has 156 sites and one guest for every 0.85 nm² of the boundary, 9.0 Å from its images. Its size is fixed, and its second boundary, whose atoms are held, is 12.8 Å away. The learned potential PET-MAD proposed forms at the boundary from 33 starts. r²SCAN relaxed 4 of those forms, mostly the likeliest to be lowest. The perfect crystal, in a cell of 128 sites, was searched likewise. Throughout, the perfect crystal included, the guest replaces one Al atom. It may prefer another sort of site, which isn't compared here. A guest beside a vacancy wasn't tried, and a large one may lie lower there. Relaxations ran to 0.015 eV/Å, looser than the program's default, on 4 k-points with a Gaussian smearing of 0.25 eV. Each energy is a single point on 26 k-points, at a smearing of 0.15 eV, with a search for lower electronic states, extrapolated to no smearing. In those the program solves a few k-points and interpolates to the rest, which isn't its default, and the search's trials take a coarser mesh. The other cells' meshes are about as dense. The other methods are such single points on r²SCAN's lowest structures, scaled to their own volume of IrAl: PBEsol (360 eV, lengths × 0.9984) and RPBE (360 eV, lengths × 1.0128). Neighbours are an element's atoms up to 1.25 times as far as its nearest. A segregation energy is a form's energy less that of the guest's lowest form in the perfect crystal, so a negative one means that the boundary binds it. Whether the guest would dissolve or precipitate isn't tested.", "known_errors": "In our tests on 6 cases in conducting compounds, twice the area moved the lowest segregation energy by 0.03 eV on average (3% of the mean size, and at most 0.05 eV), and the change in the work of separation by 0.02 eV on average (2% of the mean size, and at most 0.03 eV). Harder searches on other potentials found a form over 0.05 eV lower, in the bulk or at the boundary, in 1 of 20 random cases, and on the faces in 1 of 20. The wider cells were of NiAl, RuAl and TiN, the searches were in those, ZrN and TaN, and neither had a silicide or an antisite. Perfect IrAl is barely stable against vacancies, and in r²SCAN slightly unstable. ", "lab_check": "Too few measurements could be compared to pass or fail our segregation energies in conducting compounds. Against the only one, a loosely measured free energy in NiAl, r²SCAN bound the guest too strongly, by 438% of the measured size.", "clean_boundary": {"method": "r²SCAN", "crystal": "CsCl type", "sigma": 5, "disorientation_deg": 36.87, "energy_J_m2": 1.369, "excess_volume_A": 0.5, "work_of_separation_J_m2": 3.67, "roomiest_hole_radius_A": 2.25, "roomiest_hole_radius_in_the_bulk_A": 1.67, "repeat_in_coincidence_cells": 1, "found_by": "A search of 1,011 trials on interatomic potentials, ranked by the learned PET-MAD, varied the grains' slide, the boundary's number of atoms and its repeat, at the crystal's composition. r²SCAN relaxed the lowest candidates, and this is the lowest of those that ended soundly, or the simplest that ties with it."}, "in_the_perfect_crystal": [{"form": "in place of Al", "r²SCAN": {"site_without_the_guest": {"neighbours": "8 Ir at a mean 2.59 Å and 6 Al at a mean 2.99 Å", "Voronoi_volume_A3": 13.4}, "guest_to_neighbours_A": {"Ir": [2.65, 2.65, 2.65, 2.65, 2.65, 2.65, 2.65, 2.65], "Al": [2.95, 2.95, 2.95, 2.95, 2.95, 2.95]}, "guest_Voronoi_volume_A3": 13.9, "largest_move_of_the_host_A": 0.06, "guest_Bader_charge_e": 0.0, "guest_Hirshfeld_moment_muB": 0.0}, "PBEsol": {"guest_Hirshfeld_moment_muB": 0.0}, "RPBE": {"guest_Hirshfeld_moment_muB": 0.0}}], "at_the_boundary": [{"form": "in place of Al, on the plane (the roomiest site)", "such_places_per_nm2": 3.53, "r²SCAN": {"site_without_the_guest": {"neighbours": "8 Ir at a mean 2.72 Å and 6 Al at a mean 3.11 Å", "Voronoi_volume_A3": 15.9}, "guest_off_that_site_A": 0.31, "guest_to_neighbours_A": {"Ir": [2.71, 2.71, 2.71, 2.71, 2.91, 2.91, 2.91, 2.91], "Al": [2.72, 2.72, 2.99, 2.99, 3.37, 3.38]}, "guest_Voronoi_volume_A3": 16.1, "largest_move_of_the_host_A": 0.12, "guest_Bader_charge_e": -0.13, "guest_Hirshfeld_moment_muB": 1.49, "segregation_energy_eV": -1.62}, "PBEsol": {"guest_Hirshfeld_moment_muB": 0.36}, "RPBE": {"guest_Hirshfeld_moment_muB": 0.76}}, {"form": "in place of Al, 1.3 Å from the plane", "such_places_per_nm2": 7.06, "r²SCAN": {"site_without_the_guest": {"neighbours": "6 Ir at a mean 2.57 Å and 6 Al at a mean 2.92 Å", "Voronoi_volume_A3": 14.5}, "guest_to_neighbours_A": {"Al": [2.36, 2.92, 2.92, 2.93, 2.94], "Ir": [2.64, 2.64, 2.71, 2.71, 2.81, 2.81]}, "guest_Voronoi_volume_A3": 15.3, "largest_move_of_the_host_A": 0.28, "guest_Bader_charge_e": -0.37, "guest_Hirshfeld_moment_muB": 1.3, "segregation_energy_eV": -1.28}}, {"form": "in place of Al, 2.0 Å from the plane", "such_places_per_nm2": 7.06, "r²SCAN": {"site_without_the_guest": {"neighbours": "8 Ir at a mean 2.65 Å and 5 Al at a mean 3.02 Å", "Voronoi_volume_A3": 14.6}, "guest_to_neighbours_A": {"Ir": [2.59, 2.59, 2.73, 2.73, 2.73, 2.73, 2.81, 2.81], "Al": [2.65, 2.91, 2.92, 3.15, 3.31]}, "guest_Voronoi_volume_A3": 15.1, "largest_move_of_the_host_A": 0.25, "guest_Bader_charge_e": 0.07, "guest_Hirshfeld_moment_muB": 1.01, "segregation_energy_eV": -0.98}}, {"form": "in place of Al, 3.1 Å from the plane (the tightest site)", "such_places_per_nm2": 7.06, "r²SCAN": {"site_without_the_guest": {"neighbours": "8 Ir at a mean 2.58 Å and 6 Al at a mean 3.03 Å", "Voronoi_volume_A3": 13.4}, "guest_to_neighbours_A": {"Ir": [2.51, 2.52, 2.64, 2.64, 2.66, 2.66, 2.67, 2.67], "Al": [2.91, 3.01, 3.01, 3.02, 3.03, 3.2]}, "guest_Voronoi_volume_A3": 13.8, "largest_move_of_the_host_A": 0.07, "guest_Bader_charge_e": 0.26, "guest_Hirshfeld_moment_muB": 0.98, "segregation_energy_eV": -0.04}}], "lowest_form": {"segregation_energy_eV": {"r²SCAN": -1.62, "PBEsol": -1.37, "RPBE": -1.29}, "agreement": "The methods agree on the sign. In r²SCAN, PBEsol and RPBE the boundary binds the guest. They span 0.33 eV, or 20% of the largest."}, "cohesion": {"method": "The cell is parted at the weakest cut that was found for the clean boundary (others may be as weak) by 13 Å of vacuum, with a dipole correction, and relaxed. The change in the work of separation is the guest's energy on the faces less that in its lowest form at the boundary (Rice and Wang's measure), so a positive one strengthens it and a negative one embrittles it. This is ideal brittle parting, with no plasticity, and it matters only as far as the guest gathers there. r²SCAN relaxed 3 of the potential's forms on the faces.", "lab_check": "Too few measurements could be compared to pass or fail our changes to cohesion in conducting compounds. r²SCAN had the right sign for 0 of 2 guests that mechanical tests find to strengthen NiAl's boundaries, or for 2 of 2 with the guest left where the cut finds it. No other compound was checked.", "with_the_guest_in_its_lowest_form_on_or_just_under_either_face": {"form": "in place of Al, 0.2 Å beyond the outermost plane of a face that ends in Al", "r²SCAN": {"site_without_the_guest": {"neighbours": "4 Ir at a mean 2.50 Å and 3 Al at a mean 2.90 Å"}, "guest_to_neighbours_A": {"Ir": [2.62, 2.62, 2.64, 2.64], "Al": [2.93, 2.93, 2.96]}, "largest_move_of_the_host_A": 0.09, "guest_Bader_charge_e": 0.16, "guest_Hirshfeld_moment_muB": 2.37, "change_in_work_function_eV": 0.07, "segregation_energy_eV": -0.83}, "PBEsol": {"guest_Hirshfeld_moment_muB": 1.85}, "RPBE": {"guest_Hirshfeld_moment_muB": 2.05}, "change_in_work_of_separation_eV_per_guest": {"r²SCAN": 0.8, "PBEsol": 1.13, "RPBE": 0.73}, "at_this_coverage": {"r²SCAN": {"J_m2": 0.15, "percent_of_the_clean_work": 4.1}}, "agreement": "The methods agree on the sign. In r²SCAN, PBEsol and RPBE it raises the work of separation of the boundary. They span 0.40 eV, or 35% of the largest."}, "with_the_guest_left_where_that_cut_finds_it": "the same form"}, "structure": {"about": "The lowest form at the boundary, relaxed in r²SCAN, in Å, from the guest outwards. The boundary is normal to z.", "cell": [[8.981, 0.0, 0.0], [0.0, 9.467, 0.0], [0.0, 0.0, 25.613]], "atoms": "Ru 0.00 0.00 0.00; Ir 1.52 0.57 -2.17; Ir -1.52 0.57 -2.17; Ir -1.52 0.57 2.17; Ir 1.52 0.57 2.17; Al 0.00 2.41 -1.25; Al 0.00 2.41 1.25; Ir 1.49 -2.14 1.29; Ir -1.49 -2.14 -1.29; Ir 1.49 -2.14 -1.29; Ir -1.49 -2.14 1.29; Al -2.97 -0.33 0.00; Al 2.97 -0.33 0.00; Al 0.00 -1.33 -3.10; Al 0.00 -1.32 3.10; Al -2.99 2.50 -1.30; Al 2.99 2.50 -1.30; Al -2.99 2.50 1.30; Al 2.99 2.50 1.30; Al 0.00 1.52 -4.01; Al 0.00 1.52 4.01; Ir -1.50 4.23 0.00; Ir 1.50 4.23 0.00; Al -3.00 -1.32 -3.09; Al 3.01 -1.32 -3.09; Al 3.00 -1.32 3.10; Al -3.01 -1.32 3.10; Al 0.00 -4.11 1.92; Al 0.00 -4.11 -1.92; Ir -1.49 3.47 -3.06; Ir 1.49 3.47 -3.06; Ir -1.48 3.48 3.06; Ir 1.49 3.48 3.06; Ir 4.49 0.61 -2.09; Ir 4.49 0.61 2.10; Ir -4.49 -2.16 1.29; Ir -4.49 -2.17 -1.29; Al -3.01 1.53 -4.00; Al 3.01 1.53 -4.00; Ir -1.50 -0.37 -5.00; Ir 1.50 -0.37 -5.00; Al 3.01 1.53 4.01; Al -3.01 1.53 4.01; Ir -1.50 -0.36 5.00; Ir 1.50 -0.36 5.00; Ir -1.50 -3.22 -4.05; Ir 1.50 -3.22 -4.05; Ir 1.50 -3.22 4.05; Ir -1.50 -3.22 4.05; Al -2.97 -4.10 1.93; Al 2.98 -4.09 1.93; Al -2.97 -4.10 -1.93; Al 2.98 -4.10 -1.93; Ir -4.49 4.26 0.00; Al 0.00 -2.28 -5.91; Al 0.00 -2.28 5.91; Ir -4.49 3.49 -3.07; Ir -4.49 3.49 3.07; Ir -1.50 2.47 -5.90; Ir 1.50 2.47 -5.90; Ir 1.50 2.47 5.91; Ir -1.50 2.47 5.91; Al 0.00 4.38 -4.97; Al 0.00 4.38 4.98; Ir -4.49 -0.37 -5.00; Ir -4.49 -0.37 5.01; Ir -4.49 -3.22 -4.05; Ir -4.49 -3.22 4.05; Al 0.00 0.57 -6.89; Al 0.00 0.57 6.89; Al -2.99 -2.29 -5.91; Al 2.99 -2.29 -5.91; Al 2.99 -2.29 5.92; Al -2.99 -2.29 5.92; Al -2.99 4.38 -4.97; Al 2.99 4.38 -4.97; Al 2.99 4.38 4.97; Al -2.99 4.38 4.97; Al 2.99 0.57 -6.89; Al -2.99 0.57 -6.89; Al 2.99 0.57 6.89; Al -2.99 0.57 6.89; Ir -4.49 2.47 -5.90; Ir 4.49 2.47 5.90; Ir 1.50 -1.35 -7.81; Ir -1.50 -1.35 -7.81; Ir 1.50 -1.35 7.81; Ir -1.50 -1.35 7.81; Ir 1.50 -4.18 -6.90; Ir -1.50 -4.18 -6.90; Ir 1.50 -4.18 6.90; Ir -1.50 -4.18 6.90; Al 0.00 3.37 -7.82; Al 0.00 3.37 7.82; Ir 1.50 1.50 -8.76; Ir -1.50 1.50 -8.76; Ir 1.50 1.50 8.76; Ir -1.50 1.50 8.76; Al 2.99 3.37 -7.82; Al -2.99 3.37 -7.82; Al 2.99 3.37 7.82; Al -2.99 3.37 7.82; Ir 4.49 -1.35 -7.81; Ir 4.49 -1.35 7.82; Ir 4.49 -4.18 -6.90; Ir 4.49 -4.18 6.90; Al 0.00 -3.23 -8.81; Al 0.00 -3.23 8.81; Al 0.00 -0.41 -9.72; Al 0.00 -0.41 9.72; Al 2.99 -3.23 -8.81; Al -2.99 -3.23 -8.81; Al 2.99 -3.23 8.81; Al -2.99 -3.23 8.81; Ir 4.49 1.50 -8.76; Ir 4.49 1.50 8.76; Al 2.99 -0.41 -9.72; Al -2.99 -0.41 -9.72; Al 2.99 -0.41 9.72; Al -2.99 -0.41 9.72; Ir 1.50 4.27 -9.72; Ir 1.50 4.27 9.72; Ir -1.50 4.27 -9.72; Ir -1.50 4.27 9.72; Ir 1.50 -2.33 -10.71; Ir -1.50 -2.33 -10.71; Ir 1.50 -2.33 10.71; Ir -1.50 -2.33 10.71; Al 0.00 2.39 -10.85; Al 0.00 2.39 10.85; Al 2.99 2.39 -10.85; Al -2.99 2.39 -10.85; Al 2.99 2.39 10.85; Al -2.99 2.39 10.85; Ir 4.49 4.27 9.72; Ir 4.49 4.27 -9.72; Ir 1.50 0.46 -11.52; Ir -1.50 0.46 -11.52; Ir 1.50 0.46 11.52; Ir -1.50 0.46 11.52; Ir 4.49 -2.33 -10.71; Ir 4.49 -2.33 10.71; Al 0.00 -4.23 -11.51; Al 0.00 -4.23 11.51; Ir 4.49 0.46 -11.52; Ir 4.49 0.46 11.52; Al 2.99 -4.23 -11.51; Al 2.99 -4.23 11.51; Al -2.99 -4.23 -11.51; Al -2.99 -4.23 11.51; Al 0.00 -1.40 -12.81; Al 2.99 -1.40 -12.81; Al -2.99 -1.40 -12.81; Ir 1.50 3.49 -12.81; Ir -1.50 3.49 -12.81; Ir 4.49 3.49 -12.81"}, "run_times": ["relaxations with the learned potential PET-MAD, which propose the guest's sites, 3 runs (128 to 156 atoms): 65 to 192 s each on 16 vCPUs (AMD EPYC, Intel Xeon).", "r²SCAN relaxation, 8 runs (128 to 156 atoms): 139 to 505 s each on 8 vCPUs (AMD EPYC, Intel Xeon).", "r²SCAN single point, with a search for lower electronic states, in the DFT code, 3 runs (128 to 156 atoms): 34 to 68 s each on one H200.", "r²SCAN single point, with a search for lower electronic states, in the DFT code (128 atoms): 1,223 s on 16 vCPUs (Intel Xeon).", "PBEsol stresses of the perfect crystal, for its lattice, in the DFT code (2 atoms): 8 s on 16 vCPUs (AMD EPYC).", "PBEsol single point, with a search for lower electronic states, in the DFT code, 2 runs (128 atoms): 130 to 373 s each on 16 vCPUs (AMD EPYC, Intel Xeon).", "RPBE stresses of the perfect crystal, for its lattice, in the DFT code (2 atoms): 8 s on 16 vCPUs (AMD EPYC).", "RPBE single point, with a search for lower electronic states, in the DFT code, 2 runs (128 atoms): 102 to 173 s each on 16 vCPUs (AMD EPYC).", "r²SCAN single point, with a search for lower electronic states, in the DFT code, in which at least one calculation stopped for want of memory, 4 runs (156 atoms): 904 to 3,189 s each on 16 vCPUs (AMD EPYC, Intel Xeon).", "r²SCAN single point, with a search for lower electronic states, in the DFT code, 2 runs (156 atoms): 675 to 2,313 s each on 32 vCPUs (AMD EPYC, Intel Xeon).", "r²SCAN relaxation, 11 runs (156 atoms): 14 to 35 s each on one H100.", "r²SCAN single point, with a search for lower electronic states, in the DFT code, 12 runs (156 atoms): 39 to 129 s each on one H100.", "PBEsol single point, with a search for lower electronic states, in the DFT code, 2 runs (156 atoms): 29 to 38 s each on one H100.", "PBEsol single point, with a search for lower electronic states, in the DFT code, 2 runs (156 atoms): 19 to 29 s each on one H200.", "RPBE single point, with a search for lower electronic states, in the DFT code, 2 runs (156 atoms): 28 to 31 s each on one H100.", "RPBE single point, with a search for lower electronic states, in the DFT code, 2 runs (156 atoms): 17 to 27 s each on one H200.", "r²SCAN relaxation (156 atoms): 204 s on 16 vCPUs (AMD EPYC)."]}